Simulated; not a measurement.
{"formula": "Eu2O2(SO4)", "space_group": "C2/c", "property": "sound speeds, the Debye temperature, and rough estimates of the thermal conductivity", "method": {"name": "Christoffel's equation for sound, starting from the crystal as relaxed in LDA", "program": "dft", "run_in": "LDA", "by_quantity": ["Debye temperature, longitudinal speed of sound, transverse speed of sound: LDA, from the elastic constants"], "in_general": "The elastic constants, from strained cells in the ground state's own method, give the speeds and the Debye temperature. Cahill's model gives the conductivity of a glass, and Slack's formula a rough one for the crystal, with no scattering calculated and the anharmonicity guessed from Poisson's ratio. In our test on 51 measured crystals, with r²SCAN's elastic constants, Slack's was typically off by a factor of 2.6, either way. The ground state's own program gives the stresses. Our own scripts fit the elastic constants to them, and apply the published formulas.", "caveats": ["The ground state's runs didn't search the filling of the open d or f shell, so a state of lower energy, perhaps with a gap, may have been missed."]}, "caution": "Some of these results are doubtful; see the notes after them.", "values": {"longitudinal_sound_speed_of_a_polycrystal_in_km/s": 5.4, "shear_sound_speed_of_a_polycrystal_in_km/s": 2.71, "Debye_mean_of_the_sound_speeds_in_km/s": 3.03, "highest_sound_speed_in_any_direction_in_km/s": 5.76, "lowest_sound_speed_in_any_direction_in_km/s": 2.18, "acoustic_impedance_of_a_polycrystal_in_MRayl": 36.6, "Debye_temperature_from_the_elastic_constants_in_K": 397, "least_lattice_thermal_conductivity_at_300_K_by_Cahill's_model_in_W/(m_K)": 1.02, "lattice_thermal_conductivity_at_300_K_by_Slack's_formula_in_W/(m_K)": null}, "structure": {"cell": {"a": 13.382, "b": 4.149, "c": 8.01, "beta": 107.76}, "sites": [["Eu", "8f", 0.1698, 0.0096, 0.0845], ["S", "4e", 0, 0.4484, 0.25], ["O", "8f", 0.0011, 0.2371, 0.4001], ["O", "8f", 0.0952, 0.3514, 0.7968], ["O", "8f", 0.2442, 0.4814, 0.622]], "relaxed_in": "LDA", "starting_structure": "a measured one from the Crystallography Open Database"}, "notes_on_the_results": {"notes": ["Sound, from the elastic constants by the DFT code's LDA: in a polycrystal 5.40 km/s lengthwise and 2.71 in shear, from a bulk modulus of 131 GPa, a shear modulus of 49.9 GPa and a density of 6.77 g/cm³. Its acoustic impedance is 36.6 MRayl.", "The three waves' speeds in km/s are 5.14, 2.64 and 2.60 along a; 5.63, 3.30 and 2.60 along b; 5.30, 3.25 and 3.03 along c. Over all directions they range from 2.18 to 5.76.", "Debye temperature: 397 K, from a mean speed of 3.03 km/s, which is over the single crystal's directions and weights the slowest waves most.", "Cahill's model gives 1.02 W/(m K) at 300 K for the conductivity that its lattice would have as a glass, which is roughly the least that it could have.", "In LDA it is a metal, whose electrons carry and scatter heat, so Slack's estimate is left out.", "A strain moves atoms by up to 0.07 Å, so a constant may depend on the strain's size."]}, "run_times": {"this_calculation": ["LDA relaxation in a fixed cell for the elastic constants, 9 runs (18 atoms, 1,183 k-points, spin-polarised): from 2.8 min (2 steps) to 26 min (6 steps) on 16 vCPUs, summing to 2.2 h.", "LDA single point for the elastic constants (18 atoms, 1,183 k-points, spin-polarised): 3.9 min on 16 vCPUs (Intel Xeon).", "Together these used 37 vCPU-hours."]}}